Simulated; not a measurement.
{"formula": "CaY2Ni4In2", "space_group": "C2/m", "property": "optical response and colour of a metal", "method": {"name": "r²SCAN", "program": "dft", "known_error": "In our tests on 21 metals, its reflectance near 633 nm missed the measured one by 4 percentage points in the median, but by 19 to 28 in copper, TiN and AuAl₂, and in an earlier test by 38 in VN."}, "notes": ["The spectrum is that of independent particles, without local fields or spin–orbit coupling. The free electrons' damping isn't calculated, but taken as 0.1 eV. The transitions between bands are smeared by 0.1 eV, and their lifetimes, which would smooth peaks and dips, are left out.", "A reflectance is a flat surface's at normal incidence, and the colour is that of its mirror reflection in daylight. They and ε are means over polarisations. The film is free-standing and has that mean ε, and the sunlight is AM1.5G. The sphere is far smaller than the wavelength, and a value for a range is a mean over photon energy.", "The lowest plasmon is taken as the first energy at which ε₁ rises through zero with an ε₂ under 2, or under 5 if that zero is sharp. The strongest peak of energy loss can lie far higher. Over 8 eV ε₁ often grazes zero, so the plasmon can be many eV wide, and another zero could have counted. Its energy hasn't been tested against measurement."], "values": {"unscreened_plasma_energy_of_free_electrons_eV": 3.45, "least_unscreened_plasma_energy_over_polarisations_eV": 2.67, "polarisation_of_plasmon_and_onset": "in the direction in which the crystal conducts best", "lowest_plasmon_eV": 12.51, "interband_onset_eV": null, "reflectance_percent": {"450 nm": 52, "550 nm": 52, "633 nm": 54, "650 nm": 55}, "permittivity_at_633_nm": {"ε1": -3.3, "ε2": 15}, "interband_ε2": {"0.5 eV": 82, "0.75 eV": 52, "1 eV": 32, "1.25 eV": 22, "1.5 eV": 18, "2 eV": 15, "3 eV": 10, "5 eV": 4.9}, "plasmonic_quality_−ε1/ε2_at_633_nm": 0.22, "colour_CIELAB": {"L*": 78, "a*": 1, "b*": 0, "C*": 1}, "sunlight_absorbed_by_an_opaque_piece_percent": 40, "daylight_through_a_10_nm_film_percent": 30, "width_of_hyperbolic_range_eV": 0.0, "absorption_of_a_small_sphere_in_water_um2_per_um3": {"400 to 700 nm": 20, "700 to 1350 nm": 6.3}, "mean_interband_ε2_from_800_to_2500_nm": 37}, "structure": {"cell": {"a": 10.101, "b": 4.233, "c": 8.363, "beta": 95.52}, "sites": [["Ca", "2a", 0, 0, 0], ["Y", "4i", 0.3734, 0, 0.6183], ["Ni", "4i", 0.0806, 0, 0.6144], ["Ni", "4i", 0.2634, 0, 0.919], ["In", "4i", 0.3225, 0, 0.2248]], "relaxed_in": "r²SCAN", "starting_structure": "a calculated one from the Open Quantum Materials Database"}, "ground_state": {"method": "r²SCAN", "program": "dft", "energy_above_hull_meV_per_atom": 97, "magnetic_order": "none"}, "notes_on_the_results": {"notes": ["The free electrons' plasma energy is 3.45 eV (4.4 along b, 3.1 at 7° from c and 2.7 nearly perpendicular to the bc plane). The plasmon is given for light polarised in the direction in which the crystal conducts best. That polarisation's ε₁ first rises through zero at 4.88 eV, but with an ε₂ of 4.0 that is too damped to count as a plasmon. With such a loss a zero counts only if its width is under a fifth of its energy, and this one's width is 1.70 eV. The lowest zero that is sharp, or has little loss, is the plasmon at 12.51 eV.", "For light polarised in the direction in which the crystal conducts best, the ε₂ of the transitions between bands is already over 1 at 0.3 eV, the lowest energy that is looked at, so no onset is given. A clear window, in which it stays under 1 just above the plasmon, is looked for only where the plasmon lies under 5 eV.", "At 633 nm, depending on the polarisation, the reflectance runs from 51 to 58%, a contrast of 7 points.", "The absorption of a small sphere of it in water has no strong, clear peak between 0.5 and 5 eV, but rises to 72 μm² per μm³ by 5 eV. The sphere's plasmon needs ε₁ near −3.5 and a small ε₂.", "From 2.17 eV to 2.71 eV, ε₁ is negative for one polarisation and positive for another, and that is the widest of several such stretches. But to count as hyperbolic it has to be larger in size than ε₂ in both, and no such range is 0.05 eV wide. Within that stretch it comes nearest at 2.32 eV, where ε is −5.3 + 16i at 38° from c and 1.5 + 13i at 33° from a."]}, "run_times": {"this_property": ["r²SCAN single point with independent-particle optics (9 atoms, 360 k-points, 154 bands, k·p interpolation between the k-points): 3.2 min on 4 vCPUs (AMD EPYC)."]}}